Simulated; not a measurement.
{"formula": "Cs2RbMn2Cl7", "space_group": "I4/mmm", "property": "electric field gradients and quadrupole couplings", "method": {"name": "r²SCAN+U+rVV10 (U = 1.7 eV on Mn)", "program": "dft", "known_error": "In our tests on 74 crystals, none a known magnet or with a U, 83 quadrupole couplings lay typically 10% from the measured ones, but small ones can be far off, and in four salts with nearly degenerate d orbitals Fe's Mössbauer splittings were mostly 1.6 to 3 times too large."}, "notes": ["The gradients are for atoms at rest. Vzz is the tensor's principal value of largest size. A coupling is the size of eQVzz/h, for the isotope's tabulated quadrupole moment Q (Stone, IAEA, INDC(NDS)-0833, 2021). A site's number counts its element's sites in the structure's order.", "The gradients are those of the magnetic state, whose order, uneven filling of the orbitals or slight distortion can give a site a gradient or an asymmetry that the structure's symmetry forbids. Where it makes a site's atoms differ, the largest is given. An NQR line leaves out the hyperfine field of that order, which would split it.", "The remaining notes are on the crystal's structure and ground state.", "In our tests on five chlorides and bromides, the gap in r²SCAN with a U was up to 1.5 eV too narrow.", "r²SCAN+U+rVV10 can choose the wrong magnetic order, or give one to a crystal that really has none."], "values": {"sites": {"Cs": {"Vzz_1e21_V_per_m2": -0.52, "asymmetry": 0.0, "isotope": "133Cs", "quadrupole_coupling_size_MHz": 0.043, "highest_NQR_line_MHz": 0.009}, "Rb": {"Vzz_1e21_V_per_m2": 0.34, "asymmetry": 0.0, "isotope": "87Rb", "quadrupole_coupling_size_MHz": 1.1, "highest_NQR_line_MHz": 0.549}, "Mn": {"Vzz_1e21_V_per_m2": -1.22, "asymmetry": 0.0, "isotope": "55Mn", "quadrupole_coupling_size_MHz": 9.71, "highest_NQR_line_MHz": 2.91}, "Cl1": {"Vzz_1e21_V_per_m2": 10.0, "asymmetry": 0.0, "Vzz_axis": "along c (towards a neighbouring Mn)", "isotope": "35Cl", "quadrupole_coupling_size_MHz": 19.8, "highest_NQR_line_MHz": 9.9}, "Cl2": {"Vzz_1e21_V_per_m2": 5.66, "asymmetry": 0.0, "Vzz_axis": "along c (towards a neighbouring Mn)", "isotope": "35Cl", "quadrupole_coupling_size_MHz": 11.2, "highest_NQR_line_MHz": 5.59}, "Cl3": {"Vzz_1e21_V_per_m2": 9.55, "asymmetry": 0.06, "Vzz_axis": "at right angles to c (towards a neighbouring Mn)", "isotope": "35Cl", "quadrupole_coupling_size_MHz": 18.9, "highest_NQR_line_MHz": 9.44}}}, "structure": {"cell": {"a": 5.076, "c": 26.774}, "sites": [["Cs", "4e", 0, 0, 0.182], ["Rb", "2a", 0, 0, 0], ["Mn", "4e", 0, 0, 0.4049], ["Cl", "2b", 0, 0, 0.5], ["Cl", "4e", 0, 0, 0.3113], ["Cl", "8g", 0, 0.5, 0.0912]], "relaxed_in": "r²SCAN+U+rVV10 (U = 1.7 eV on Mn)", "starting_structure": "a calculated one from the Alexandria database"}, "ground_state": {"method": "r²SCAN+U+rVV10", "program": "dft", "energy_above_hull_meV_per_atom": 6, "magnetic_order": "antiferromagnetic"}, "notes_on_the_results": {"notes": ["By Löwdin's projections, Cl1's p orbital along the axis of Vzz holds 1.81 electrons, and the two across it 1.95 each on average; Cl2's p orbital along the axis of Vzz holds 1.81 electrons, and the two across it 1.87 each on average; Cl3's p orbital along the axis of Vzz holds 1.81 electrons, and the two across it 1.91 each on average. These counts move charge from anions to cations, so they compare only between sites with like neighbours, and to about 0.03 electron. In our tests an imbalance of under 0.2 electron followed the gradient poorly."]}, "run_times": {"this_property": ["r²SCAN+U+rVV10 single point with electric field gradients (24 atoms, 64 k-points, spin-polarised): 33 s on 16 vCPUs (Intel Xeon).", "r²SCAN+U+rVV10 single point (24 atoms, 64 k-points, spin-polarised): 62 s on 16 vCPUs (Intel Xeon).", "Together these used 25 vCPU-minutes."]}}